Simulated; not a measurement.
{"formula": "Tb4Bi3", "space_group": "I-43d", "property": "surface energy and work function", "of": {"face": "(2 1 1)", "terminations": ["Tb, with Tb at 0.56 Å and Bi at 1.04 Å beneath it as cut", "Tb, with Bi at 1.12 Å beneath it as cut"]}, "method": {"name": "r²SCAN+rVV10 on a slab", "program": "our DFT code", "known_error": "In our r²SCAN tests on four faces of Fe and Ni, work functions were 0.25 to 1.0 eV too low, and Fe's mean surface energy matched measurement; other magnets' are untested."}, "notes": ["The slab was started in the crystal's magnetic order, and no other was tried at the face.", "The surface stress is rough: in our test on one face of a metal, it went from 0.8 to 1.9 N/m with the mesh and the thickness.", "The moments are sizes, for each element's outermost atoms, however deep those lie. Each is within a sphere whose radius is about 0.4 of its atom's shortest bond, so a change in that bond at the face changes the value by that alone.", "The cut breaks 18.7 Tb–Bi (3.14 to 3.34 Å) and 9.3 Tb–Tb (3.58 Å) bonds per nm², for the two new faces together.", "The slab's two sides differ, so its energy and stress are their means, and any pair of numbers is in the order of the terminations.", "The slab is bare and stoichiometric. A learned potential (PET-OMat) chose its cut and starting positions, from which r²SCAN+rVV10 relaxed it, with its middle held. A reconstruction may have been missed, and no other thickness was tried.", "The values leave out spin–orbit coupling.", "The remaining notes are on the crystal's structure and ground state.", "Tb is calculated as trivalent, with its 4f electrons held in the core, so their moment and levels are left out. Its PAW file is pslibrary's, regenerated with an added f projector that was set by agreement with VASP.", "The ground state's values with spin–orbit coupling are our DFT code's without it, plus the changes that VASP finds in r²SCAN, since our DFT code can't add it with our PAW files that hold 4f electrons in the core."], "caution": "The crystal's structure or ground state is in some doubt; see the notes after the results.", "values": {"mean_surface_energy_J_per_m2": 1.11, "work_function_eV": [2.77, 2.59], "mean_tensile_surface_stress_averaged_over_directions_N_per_m": 0.4, "outer_atoms_move_out_from_slab_middle_A": [{"Tb": -0.29}, {"Tb": -0.46}], "moment_within_spheres_of_topmost_atoms_μB": [{"Tb": 0.34}, {"Tb": 0.15}], "their_moment_within_spheres_in_the_crystal_μB": [{"Tb": 0.31}, {"Tb": 0.31}]}, "structure": {"cell": {"a": 9.352}, "sites": [["Tb", "16c", 0.0731, 0.0731, 0.0731], ["Bi", "12a", 0.375, 0, 0.25]], "relaxed_in": "r²SCAN+rVV10", "starting_structure": "a calculated one from the Materials Project", "slab": {"atoms": 42, "thickness_A": 11.5, "surface_cell": {"a": 8.1, "b": 13.23, "gamma": 90.0}}}, "ground_state": {"method": "r²SCAN+rVV10", "program": "our DFT code", "energy_above_hull_meV_per_atom": 43, "magnetic_order_without_4f_moments": "ferromagnetic"}, "notes_on_the_results": {"notes": ["Another cut of this face gives 1.1 J/m², as the mean of its two sides.", "The remaining notes are on the crystal's structure and ground state.", "DFT often gives a metal weak moments, outside its 4f shells, that the real one lacks, so this one's may not be real. In the real crystal, ordered 4f spins can induce such weak moments, and set their order."]}, "run_times": {"this_property": ["The learned potential PET-OMat, first guess at the structure, which DFT may not use (14 atoms): 11 s on 4 vCPUs (AMD EPYC).", "The learned potential PET-OMat, screening and relaxations of candidate slabs, 5 runs: from 50 s (at most 96 atoms, 1 face) to 2.2 min (at most 96 atoms, 7 faces) on 16 vCPUs (AMD EPYC), summing to 6.6 min.", "Our DFT code, r²SCAN+rVV10 relaxation in a fixed cell, 6 runs (spin-polarised, cell with vacuum, 5 steps): from 3.2 min (42 atoms, 16 k-points) to 12 min (56 atoms, 15 k-points) on 16 vCPUs (AMD EPYC), summing to 38 min.", "Our DFT code, r²SCAN+rVV10 relaxation in a fixed cell, 2 runs (84 atoms, spin-polarised, cell with vacuum): 22 min (9 k-points, 5 steps) and 26 min (8 k-points, 8 steps) on 32 vCPUs.", "Our DFT code, r²SCAN+rVV10 single point, 11 runs (spin-polarised): from 3.1 min (14 atoms, 490 k-points) to 27 min (56 atoms, 28 k-points, cell with vacuum) on 16 vCPUs (AMD EPYC), summing to 1.8 h.", "Our DFT code, r²SCAN+rVV10 single point, 3 runs (spin-polarised): from 6.3 min (28 atoms, 340 k-points) to 42 min (84 atoms, 20 k-points, cell with vacuum) on 32 vCPUs, summing to 66 min.", "Together these used 102 vCPU-hours.", "These runs were for 8 cuts of its faces together."]}}